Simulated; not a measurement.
{"formula": "Mg2RhPt9", "space_group": "P4/mmm", "property": "magnetic ground state among collinear orders", "method": {"name": "r²SCAN", "program": "dft", "known_error": "On metals with no moment on V to Ni or in an f shell in our tests, it told rightly whether a magnet has a net moment or is an antiferromagnet in 4 of 7, gave moments to 7 of 18 that have no magnetic order, and made weak magnets' moments several times too large. Its competing phases and elements may have used any of our builds. Put on one zero, their energies agreed within 0.13 meV per atom in nine of ten, but about one magnetic run in fifty ended in another state."}, "notes": ["The moments are spins alone, and a site's is that within a sphere whose radius is about 0.4 of its atom's shortest bond.", "A label such as Pt1 counts that element's sites, in the structure's order.", "The values with spin–orbit coupling rest on a further run, with no atom moved and the spins started along c. All the others leave it out.", "The magnetic orders were compared without spin–orbit coupling, which is strong on Rh, and can change which is lowest.", "r²SCAN can give a metal moments that are too large, or that the real one lacks, and can choose the wrong order."], "caution": "Some of these results are doubtful; see the notes after them.", "structure": {"cell": {"a": 3.919, "c": 11.797}, "sites": [["Mg", "2g", 0, 0, 0.3348], ["Rh", "1a", 0, 0, 0], ["Pt", "1c", 0.5, 0.5, 0], ["Pt", "2e", 0, 0.5, 0.5], ["Pt", "2h", 0.5, 0.5, 0.3336], ["Pt", "4i", 0, 0.5, 0.1658]], "relaxed_in": "r²SCAN", "starting_structure": "a calculated one from the Alexandria database"}, "values": {"magnetic_order": "antiferromagnetic", "kind_of_order_is_decided_in_this_method": false, "net_moment_μB_per_formula_unit": 0.0, "site_moments_μB": {"Rh": [0.99, -0.99], "Pt1": [0.27, -0.27], "Pt3": [0.06, -0.06], "Pt4": [0.22, -0.22]}, "with_spin_orbit": {"sizes_of_spin_moments_μB": {"Rh": 0.77, "Pt": {"from": 0.0, "to": 0.16}}}, "without_it_on_the_same_k_points": {"sizes_of_spin_moments_μB": {"Rh": 0.85, "Pt": {"from": 0.0, "to": 0.18}}}, "list_of_orders": [{"order": "the ground state's order (spins opposed in none of the Rh–Rh pairs at 3.92 Å and all at 11.81 Å)", "energy_meV_per_magnetic_atom": -3.8}, {"order": "parallel spins", "energy_meV_per_magnetic_atom": 0}, {"order": "spins opposed in all of the Rh–Rh pairs at 3.92 Å and all at 11.81 Å", "energy_meV_per_magnetic_atom": 44}, {"order": "spins opposed in all of the Rh–Rh pairs at 3.92 Å and none at 11.81 Å", "energy_meV_per_magnetic_atom": 44}]}, "ground_state": {"method": "r²SCAN", "program": "dft", "energy_above_hull_meV_per_atom": 4}, "notes_on_the_results": {"notes": ["By their coarse meshes of k-points, the list's energies can be several meV off.", "The magnetic order is undecided, since the lowest states are too close to rank with confidence. One of them has a net moment of 2.1 μB per formula unit, and the values are for another. Spins are parallel out to 11.76 Å, and opposed in all of the Rh–Rh pairs at 11.80 Å and in none at 12.39 Å. The spins form alternating (001) layers, 11.8 Å apart.", "This is the lowest state found from eight collinear starts. The list's distances and energies, per Rh, are from rougher runs with fewer k-points, on the structure relaxed from parallel spins. With the two compared states relaxed and with the full k-points, this state lies 0.3 meV per Rh below parallel spins. The list leaves out further states, from +47 up."]}}